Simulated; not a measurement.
{"formula": "CsNaAgCl3", "space_group": "P2_1/m", "property": "spin–orbit splittings at the band edges", "method": {"name": "r²SCAN with spin–orbit coupling", "program": "dft", "known_error": "In our tests on 11 semiconductors with no atom heavier than tellurium, r²SCAN's split-off energies were typically 5% under the measured ones (in Carrier and Wei, arXiv:cond-mat/0403409), while its gaps are usually too narrow, and its spin splittings have had only one test against measurement (Sakano et al., arXiv:1205.3005)."}, "notes": ["The bands, and so the gap, were made self-consistent with spin–orbit coupling, with no atom moved.", "The crystal has an inversion, which with time reversal keeps every level twofold, so no band's spins are split.", "The remaining notes are on the crystal's structure and ground state.", "r²SCAN+rVV10 puts Cu's and Ag's filled d levels too high, so such a compound's gap is typically 1 to 2 eV too narrow, and can close."], "values": {"r²SCAN_gap_without_the_coupling_eV": 3.19, "r²SCAN_gap_with_the_coupling_eV": 3.15, "valence_top_at": "Γ", "conduction_bottom_at": "Γ", "valence_spin_splitting_meV": 0, "valence_spin_splitting_coefficient_α_eV_Å": 0, "conduction_spin_splitting_meV": 0, "conduction_spin_splitting_coefficient_α_eV_Å": 0}, "structure": {"cell": {"a": 8.59, "b": 4.306, "c": 9.824, "beta": 111.11}, "sites": [["Cs", "2e", 0.2375, 0.25, 0.2512], ["Na", "2e", 0.6689, 0.25, 0.1252], ["Ag", "2e", 0.1096, 0.25, 0.6092], ["Cl", "2e", 0.1031, 0.25, 0.8658], ["Cl", "2e", 0.5109, 0.25, 0.8339], ["Cl", "2e", 0.7701, 0.25, 0.4628]], "relaxed_in": "r²SCAN+rVV10", "starting_structure": "a calculated one from the Alexandria database"}, "ground_state": {"method": "r²SCAN+rVV10", "program": "dft", "energy_above_hull_meV_per_atom": 49, "magnetic_order": "none"}, "notes_on_the_results": {"notes": ["Without the coupling, neither edge is a threefold level that lies clear of the other bands, so no split-off energy is given."]}, "run_times": {"this_property": ["r²SCAN single point, 2 runs (12 atoms): 10 s (32 k-points) and 25 s (120 k-points) on 4 vCPUs (Intel Xeon).", "r²SCAN single point with band energies (12 atoms, 32 k-points, bands at 72 k-points): 15 s on 16 vCPUs (Intel Xeon).", "r²SCAN single point with band energies (12 atoms, 32 k-points, bands at 11 k-points): 12 s on 4 vCPUs (Intel Xeon).", "r²SCAN+SOC single point with band energies (12 atoms, 32 k-points, with a search for the band edges over many further k-points): 16 s on 16 vCPUs (Intel Xeon).", "Together these used 11 vCPU-minutes."]}}